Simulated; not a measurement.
{"formula": "CuCd(SeO3)2", "space_group": "P2_1/c", "property": "the band gap in the modified Becke–Johnson potential, a semilocal stand-in for a hybrid", "method": {"name": "the mBJ potential, starting from the crystal as relaxed in r²SCAN", "program": "VASP 6.6.1", "run_in": "mBJ", "in_general": "Tran and Blaha's potential (2009) is made for gaps. It is self-consistent on the ground state's structure and magnetic order, without spin–orbit coupling. In our tests against measured gaps, it erred by 0.2 eV without bias for 29 common s–p semiconductors, where r²SCAN was 0.55 too low. mBJ averaged 0.7 too low for wide-gap insulators, 0.4 for empty d shells and 1.3 for copper(I). Open d shells can be far off. VASP gives the potential and its levels, and our own scripts find the band edges.", "caveats": ["The authors of mBJ fitted its two parameters to the measured band gaps of 23 solids, and this crystal may have been among them."]}, "structure": {"cell": {"a": 7.495, "b": 10.497, "c": 7.285, "beta": 93.77}, "sites": [["Cu", "4e", 0.1842, 0.0837, 0.4755], ["Cd", "4e", 0.241, 0.0466, 0.0173], ["Se", "4e", 0.0657, 0.7217, 0.7471], ["Se", "4e", 0.4437, 0.6044, 0.1962], ["O", "4e", 0.0417, 0.6244, 0.9314], ["O", "4e", 0.0422, 0.6135, 0.5718], ["O", "4e", 0.141, 0.2063, 0.2726], ["O", "4e", 0.2842, 0.0134, 0.7101], ["O", "4e", 0.3678, 0.012, 0.3315], ["O", "4e", 0.4797, 0.633, 0.4236]], "relaxed_in": "r²SCAN", "starting_structure": "a measured one from the Crystallography Open Database"}, "values": {"band_gap_in_mBJ_in_eV": 3.34, "excess_of_the_least_direct_gap_over_the_band_gap_in_mBJ_in_eV": 0}, "notes_on_the_results": {"notes": ["Band gap in mBJ, by VASP, on the structure and in the magnetic order that r²SCAN gave: 3.34 eV, direct. That is in the zone of the magnetic cell, which is twice as large as the crystal's primitive cell and folds its bands.", "The potential's strength c, which follows from the cell's mean of |∇ρ|/ρ, is 1.43. Becke and Johnson's own potential has c = 1.", "Band gap in r²SCAN itself, by our DFT code in the ground state: 1.74 eV, direct.", "Moments within atomic spheres in mBJ: Cu 0.82 μB (r²SCAN has 0.68)."]}, "run_times": {"this_calculation": ["VASP, mBJ ground state and band-edge search, including its r²SCAN start (80 atoms, 12 k-points, spin-polarised): 4.4 h on 60 vCPUs (Intel Xeon)."]}}